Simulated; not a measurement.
{"formula": "LaPd3Al2", "space_group": "P6/mmm", "property": "plasma frequency and Fermi velocity", "method": {"name": "r²SCAN", "program": "The DFT code and BoltzTraP2 26.3.1", "known_error": "In our tests on 28 metals, its plasma frequencies missed the measured ones by 13% in the median and were mostly too high, most of all in the magnets Fe and FeSn, at 1.7 and 2.6 times the measured."}, "notes": ["BoltzTraP2 interpolated the bands from 360 irreducible k-points. The sums over the Fermi surface are at 300 K, without spin–orbit coupling. The plasma frequency is Drude's, unscreened. All electrons are taken to have one mean free path λ, which isn't calculated. Correlations that make electrons heavier are left out."], "caution": "The crystal's structure or ground state is in some doubt; see the notes after the results.", "structure": {"cell": {"a": 5.665, "c": 3.949}, "sites": [["La", "1a", 0, 0, 0], ["Pd", "3g", 0.5, 0, 0.5], ["Al", "2c", "1/3", "2/3", 0]], "relaxed_in": "r²SCAN", "starting_structure": "a calculated one from the Alexandria database"}, "values": {"plasma_frequency_eV": 5.2, "rms_fermi_velocity_1e5_m_per_s": 6.16, "resistivity_times_mean_free_path_1e-16_ohm_m2": 12.0, "lowest_plasma_frequency_eV": 3.69, "highest_plasma_frequency_eV": 7.33, "resistivity_times_mean_free_path_along_best_axis_1e-16_ohm_m2": 6.78, "resistivity_times_mean_free_path_along_worst_axis_1e-16_ohm_m2": 19.4}, "ground_state": {"method": "r²SCAN", "program": "dft", "energy_above_hull_meV_per_atom": 15, "magnetic_order": "none"}, "notes_on_the_results": {"notes": ["The plasma frequency is 3.69 eV in the ab plane and 7.33 along c, with a root mean square of 5.20. On their own k-mesh, these sums have 0.50 states per eV and atom at the Fermi level.", "The resistivity times λ is 19.4 × 10⁻¹⁶ Ω m² in the ab plane and 6.78 along c, with a harmonic mean of 12.0.", "The remaining notes are on the crystal's structure and ground state.", "The crystal lies 15 meV per atom above another structure of this formula, one from OQMD in space group Pnma."]}, "run_times": {"this_property": ["r²SCAN single point with band energies, 4 runs (6 atoms, 490 k-points): from 7 s (bands at 70 k-points) to 18 s (bands at 320 k-points) on 4 vCPUs (AMD EPYC), summing to 46 s.", "r²SCAN single point with band energies (6 atoms, 490 k-points, bands at 360 k-points): 6 s on 16 vCPUs (AMD EPYC).", "BoltzTraP2, band interpolation and Boltzmann transport, 3 runs (6 atoms, 5 bands): from 8 s (171 irreducible k-points) to 9 s (70 irreducible k-points) on 4 vCPUs (Intel Xeon), summing to 25 s.", "Together these used 6.3 vCPU-minutes."]}}